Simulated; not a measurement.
{"formula": "TbPtSb", "space_group": "F-43m", "property": "phonon spectrum", "method": {"name": "harmonic phonons by finite displacements in r²SCAN", "program": "Our DFT code for the forces and phonopy 4.13 for the interpolation, with our own scripts for the force constants and sums", "known_error": "In our tests of r²SCAN on insulators without moments, the highest optical frequency at Γ, without any longitudinal shift, was typically 1.3% from the measured one (91 crystals) and the entropy at 298 K 1.2% (62), with nine in ten within about 6 and 4%, but one soft polar mode was 30% too low."}, "notes": ["The force constants are from frozen waves at 8 distinct wavevectors, on a superlattice that is at least 18 Å across.", "The LO–TO splitting is from Born charges and ε∞ found by perturbation theory in our DFT code with r²SCAN.", "The optical frequencies at Γ are without the shift of the longitudinal modes.", "The sums over the modes are given whether or not the crystal survives to each temperature, and leave out anharmonicity and thermal expansion.", "The sums also lack the part of the 4f electrons that are held in the core.", "An instability between the calculated wavevectors could be missed, as could a weak one to a uniform strain.", "The Debye temperature is that of a Debye spectrum with the same mean frequency, and can lie far from the usual one, which rests on the sound waves.", "The dispersion's lines are in the reciprocal axes of the conventional cell, and run from Γ up to the wave that doubles the primitive cell. A point with * is interpolated, which is least sure for the lowest branches, and can make a real mode imaginary. At ζ = 0 the longitudinal modes have their shift for that direction.", "Our tests of these vibrations against measurement had no crystal with a partly filled 4f shell in the core.", "The values leave out spin–orbit coupling.", "The remaining notes are on the crystal's structure and ground state.", "Tb is calculated as trivalent, with its 4f electrons held in the core, so their moment and levels are left out. Its PAW file is pslibrary's, regenerated with an added f projector that was set by agreement with VASP.", "The ground state's band edges weren't searched for again with spin–orbit coupling, so its gap with that may be too wide. The ground state's two gaps alone don't show whether spin–orbit coupling has inverted the bands.", "With spin–orbit coupling a gap in r²SCAN is usually too narrow, unless the bands are inverted, so it needn't be nearer the real one than the gap without.", "The ground state's values with spin–orbit coupling are our DFT code's without it, plus the changes that VASP finds in r²SCAN, since our DFT code can't add it with our PAW files that hold 4f electrons in the core."], "caution": "The crystal's structure or ground state is in some doubt; see the notes after the results.", "values": {"has_imaginary_modes": false, "highest_frequency_cm-1": 175, "optical_frequencies_at_gamma_cm-1": [124, 124, 124, 153, 153, 153], "highest_longitudinal_frequency_at_gamma_cm-1": 155, "frequencies_at_zone_boundary_cm-1": {"L": [64, 64, 97, 130, 130, 136, 141, 141, 158], "X": [75, 75, 94, 101, 106, 106, 164, 164, 175]}, "dispersion_cm-1": {"(ζ, 0, 0)": {"ζ = 0": [0, 0, 0, 124, 124, 127, 153, 153, 155], "ζ = 1/4*": [26, 26, 49, 123, 123, 132, 149, 155, 155], "ζ = 1/2": [49, 49, 82, 119, 119, 128, 149, 159, 159], "ζ = 3/4*": [67, 67, 95, 108, 111, 111, 162, 162, 166], "ζ = 1": [75, 75, 94, 101, 106, 106, 164, 164, 175]}, "(ζ, ζ, 0)": {"ζ = 0": [0, 0, 0, 124, 124, 127, 153, 153, 155], "ζ = 1/4*": [37, 37, 65, 121, 128, 131, 147, 153, 158], "ζ = 1/2": [63, 65, 94, 107, 131, 139, 141, 147, 166], "ζ = 3/4*": [73, 75, 94, 100, 114, 120, 156, 160, 173], "ζ = 1": [75, 75, 94, 101, 106, 106, 164, 164, 175]}, "(ζ, ζ, ζ)": {"ζ = 0": [0, 0, 0, 124, 124, 127, 153, 153, 155], "ζ = 1/8*": [23, 23, 43, 124, 124, 127, 152, 152, 156], "ζ = 1/4": [44, 44, 76, 126, 126, 129, 149, 149, 158], "ζ = 3/8*": [59, 59, 93, 129, 129, 133, 144, 144, 158], "ζ = 1/2": [64, 64, 97, 130, 130, 136, 141, 141, 158]}}, "density_of_states": {"bin_width_cm-1": 10, "percent_of_modes": [0, 0, 0, 1, 2, 4, 9, 8, 1, 10, 5, 9, 10, 8, 9, 12, 10, 2]}, "mean_frequency_cm-1": 116, "mean_frequency_by_element_cm-1": {"Tb": 125, "Pt": 91, "Sb": 132}, "debye_temperature_of_the_mean_frequency_K": 223, "widest_gap_cm-1": 0, "zero_point_energy_meV_per_atom": 21.6, "vibrational_free_energy_meV_per_atom": {"50 K": 21, "100 K": 15, "200 K": -11, "298 K": -48, "600 K": -208, "1000 K": -479}, "vibrational_entropy_J_per_K_mol_atoms": {"50 K": 5.7, "100 K": 16.6, "200 K": 31.8, "298 K": 41.3, "600 K": 58.5, "1000 K": 71.2}, "isochoric_heat_capacity_J_per_K_mol_atoms": {"50 K": 11.2, "100 K": 19.6, "200 K": 23.4, "298 K": 24.2, "600 K": 24.8, "1000 K": 24.9}, "isochoric_specific_heat_at_298_K_J_per_g_K": 0.153, "mean_on_site_force_constant_N_per_m": {"Tb": 160, "Pt": 106, "Sb": 131}, "rms_displacement_along_one_axis_at_298_K_Å": {"Tb": 0.071, "Pt": 0.082, "Sb": 0.071}, "rms_displacement_along_one_axis_at_0_K_Å": {"Tb": 0.031, "Pt": 0.033, "Sb": 0.034}}, "structure": {"cell": {"a": 6.59}, "sites": [["Tb", "4a", 0, 0, 0], ["Pt", "4c", 0.25, 0.25, 0.25], ["Sb", "4b", 0.5, 0.5, 0.5]], "relaxed_in": "r²SCAN", "starting_structure": "a calculated one from the Materials Project"}, "ground_state": {"method": "r²SCAN", "program": "our DFT code", "energy_above_hull_meV_per_atom": 0, "magnetic_order_without_4f_moments": "none"}, "notes_on_the_results": {"notes": ["The zone's boundary is listed only where a wave doubles the cell. The softest mode there has 70% of its kinetic energy on Pt and 25% on Tb, and moves the atoms mostly across the wavevector. Pt moves furthest.", "The spectrum has no gap wider than 6 cm⁻¹.", "The remaining notes are on the crystal's structure and ground state.", "Without spin–orbit coupling, a narrow gap in r²SCAN of a compound of Sb, Te, Hg or Tl can be too wide as well as too narrow."]}, "run_times": {"this_property": ["Our DFT code, r²SCAN single point, 3 runs (3 atoms, 1,024 k-points): 9 to 56 s each on 4 vCPUs (AMD EPYC), summing to 98 s.", "Our DFT code, r²SCAN single point, 21 runs: from 16 s (6 atoms, 512 k-points) to 48 s (12 atoms, 256 k-points) on 16 vCPUs (AMD EPYC), summing to 11 min.", "Our DFT code, r²SCAN DFPT permittivity and Born charges with their ground state (3 atoms, 8×8×8 k-mesh, 10×10×10 non-uniform k-mesh for the field's response in a reduced basis): 86 s on 4 vCPUs (AMD EPYC).", "phonopy, phonon spectrum and thermal properties from given force constants (3 atoms): 2 s on 4 vCPUs (AMD EPYC).", "phonopy, phonon density of states from given force constants (3 atoms): 2 s on 4 vCPUs (AMD EPYC).", "phonopy, phonon dispersion from given force constants (3 atoms): 2 s on 4 vCPUs (AMD EPYC).", "Together these used 3.3 vCPU-hours."]}}